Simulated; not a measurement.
{"formula": "HoCuGe", "space_group": "P6_3mc", "property": "band gap", "method": {"name": "HSE06, without phonons or spin–orbit coupling", "program": "our DFT code", "known_error": "In our tests HSE06 closed several narrow gaps, of up to 0.3 eV, and an optical one of 0.75 eV. A zero can also be false where the real crystal has a lower symmetry."}, "notes": ["The remaining notes are on the crystal's structure and ground state.", "Ho is calculated as trivalent, with its 4f electrons held in the core, so their moment and levels are left out. Its PAW file is pslibrary's, regenerated with an added f projector that was set by agreement with VASP."], "structure": {"cell": {"a": 4.212, "c": 7.195}, "sites": [["Ho", "2a", 0, 0, 0], ["Cu", "2b", "1/3", "2/3", 0.2165], ["Ge", "2b", "1/3", "2/3", 0.774]], "relaxed_in": "r²SCAN", "starting_structure": "a calculated one from the Materials Project"}, "values": {"band_gap_eV": 0.0}, "ground_state": {"method": "r²SCAN", "program": "our DFT code", "energy_above_hull_meV_per_atom": 0, "band_gap_eV": 0.0, "magnetic_order_without_4f_moments": "none"}, "run_times": {"this_property": ["Our DFT code, HSE06 single point with band energies (6 atoms, 196 k-points, bands at 2 k-points): 42 s on 16 vCPUs (AMD EPYC)."]}}